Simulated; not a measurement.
{"formula": "C26H22N4O2", "space_group": "P-1", "property": "electric field gradients and quadrupole couplings", "method": {"name": "r²SCAN+rVV10", "program": "dft", "known_error": "In our tests on 74 crystals, 83 quadrupole couplings of various elements lay typically 10% from the measured ones, and within 25% four times in five, though small ones can be far off."}, "notes": ["The gradients are for atoms at rest. Vzz is the tensor's principal value of largest size. A coupling is the size of eQVzz/h, for the isotope's tabulated quadrupole moment Q (Stone, IAEA, INDC(NDS)-0833, 2021). A site's number counts its element's sites in the structure's order.", "Our tests had no ²H, and no ¹⁴N in a molecule. Where water or a CH₃, NH₃ or NH₄ group turns, a measured coupling is an average, and can be far smaller.", "The remaining notes are on the crystal's structure and ground state.", "In a crystal of molecules, the gap in r²SCAN+rVV10 was typically 35 to 45% narrower than by G₀W₀ in our tests."], "values": {"sites": {"C1": {"Vzz_1e21_V_per_m2": 3.22, "asymmetry": 0.38}, "C2": {"Vzz_1e21_V_per_m2": -3.15, "asymmetry": 0.1}, "C3": {"Vzz_1e21_V_per_m2": 3.17, "asymmetry": 0.14}, "C4": {"Vzz_1e21_V_per_m2": 2.98, "asymmetry": 0.1}, "C5": {"Vzz_1e21_V_per_m2": 2.1, "asymmetry": 0.21}, "C6": {"Vzz_1e21_V_per_m2": 3.46, "asymmetry": 0.3}, "C7": {"Vzz_1e21_V_per_m2": 2.01, "asymmetry": 0.16}, "C8": {"Vzz_1e21_V_per_m2": 3.1, "asymmetry": 0.12}, "C9": {"Vzz_1e21_V_per_m2": 2.93, "asymmetry": 0.08}, "C10": {"Vzz_1e21_V_per_m2": 3.02, "asymmetry": 0.58}, "C11": {"Vzz_1e21_V_per_m2": 2.94, "asymmetry": 0.52}, "C12": {"Vzz_1e21_V_per_m2": 3.12, "asymmetry": 0.68}, "C13": {"Vzz_1e21_V_per_m2": 2.94, "asymmetry": 0.64}, "H1": {"Vzz_1e21_V_per_m2": 2.71, "asymmetry": 0.08, "isotope": "2H", "quadrupole_coupling_size_MHz": 0.187, "highest_NQR_line_MHz": 0.144}, "H2": {"Vzz_1e21_V_per_m2": 2.84, "asymmetry": 0.07, "isotope": "2H", "quadrupole_coupling_size_MHz": 0.196, "highest_NQR_line_MHz": 0.15}, "H3": {"Vzz_1e21_V_per_m2": 2.75, "asymmetry": 0.07, "isotope": "2H", "quadrupole_coupling_size_MHz": 0.19, "highest_NQR_line_MHz": 0.146}, "H4": {"Vzz_1e21_V_per_m2": 2.9, "asymmetry": 0.04, "isotope": "2H", "quadrupole_coupling_size_MHz": 0.2, "highest_NQR_line_MHz": 0.153}, "H5": {"Vzz_1e21_V_per_m2": 2.36, "asymmetry": 0.17, "isotope": "2H", "quadrupole_coupling_size_MHz": 0.163, "highest_NQR_line_MHz": 0.129}, "H6": {"Vzz_1e21_V_per_m2": 2.81, "asymmetry": 0.07, "isotope": "2H", "quadrupole_coupling_size_MHz": 0.194, "highest_NQR_line_MHz": 0.149}, "H7": {"Vzz_1e21_V_per_m2": 2.88, "asymmetry": 0.06, "isotope": "2H", "quadrupole_coupling_size_MHz": 0.199, "highest_NQR_line_MHz": 0.152}, "H8": {"Vzz_1e21_V_per_m2": 2.75, "asymmetry": 0.09, "isotope": "2H", "quadrupole_coupling_size_MHz": 0.19, "highest_NQR_line_MHz": 0.147}, "H9": {"Vzz_1e21_V_per_m2": 2.8, "asymmetry": 0.07, "isotope": "2H", "quadrupole_coupling_size_MHz": 0.194, "highest_NQR_line_MHz": 0.149}, "H10": {"Vzz_1e21_V_per_m2": 2.72, "asymmetry": 0.08, "isotope": "2H", "quadrupole_coupling_size_MHz": 0.188, "highest_NQR_line_MHz": 0.144}, "H11": {"Vzz_1e21_V_per_m2": 2.79, "asymmetry": 0.07, "isotope": "2H", "quadrupole_coupling_size_MHz": 0.193, "highest_NQR_line_MHz": 0.148}, "O": {"Vzz_1e21_V_per_m2": 14.6, "asymmetry": 0.62, "isotope": "17O", "quadrupole_coupling_size_MHz": 9.06, "highest_NQR_line_MHz": 2.55}, "N1": {"Vzz_1e21_V_per_m2": -9.7, "asymmetry": 0.35, "Vzz_axis": "at 58° to its shortest bond (to C)", "isotope": "14N", "quadrupole_coupling_size_MHz": 4.8, "highest_NQR_line_MHz": 4.01}, "N2": {"Vzz_1e21_V_per_m2": -8.39, "asymmetry": 0.25, "Vzz_axis": "at 59° to its shortest bond (to C)", "isotope": "14N", "quadrupole_coupling_size_MHz": 4.14, "highest_NQR_line_MHz": 3.37}}}, "structure": {"cell": {"a": 7.784, "b": 8.266, "c": 9.043, "alpha": 111.02, "beta": 109.57, "gamma": 95.57}, "sites": [["C", "2i", 0.033, 0.2215, 0.4714], ["C", "2i", 0.0622, 0.3497, 0.0139], ["C", "2i", 0.1181, 0.0976, 0.3895], ["C", "2i", 0.1271, 0.3212, 0.6496], ["C", "2i", 0.1266, 0.6658, 0.0803], ["C", "2i", 0.1518, 0.7598, 0.6273], ["C", "2i", 0.1883, 0.5177, 0.0943], ["C", "2i", 0.2147, 0.8078, 0.8048], ["C", "2i", 0.2736, 0.699, 0.5479], ["C", "2i", 0.2888, 0.0791, 0.4875], ["C", "2i", 0.2975, 0.2922, 0.7355], ["C", "2i", 0.3934, 0.7966, 0.8938], ["C", "2i", 0.4507, 0.6952, 0.648], ["H", "2i", 0.0507, 0.0136, 0.252], ["H", "2i", 0.0711, 0.421, 0.7221], ["H", "2i", 0.1256, 0.8531, 0.8731], ["H", "2i", 0.2264, 0.7951, 0.144], ["H", "2i", 0.2566, 0.2273, 0.08], ["H", "2i", 0.2343, 0.6615, 0.4111], ["H", "2i", 0.3356, 0.5335, 0.1686], ["H", "2i", 0.3559, 0.9826, 0.4252], ["H", "2i", 0.3714, 0.3686, 0.8743], ["H", "2i", 0.4461, 0.8335, 0.032], ["H", "2i", 0.4492, 0.3451, 0.409], ["O", "2i", 0.1153, 0.2014, 0.0235], ["N", "2i", 0.3798, 0.1738, 0.6582], ["N", "2i", 0.4884, 0.256, 0.1817]], "relaxed_in": "r²SCAN+rVV10", "starting_structure": "a measured one from the Crystallography Open Database"}, "ground_state": {"method": "r²SCAN+rVV10", "program": "dft", "energy_above_hull_meV_per_atom": 203, "magnetic_order": "none"}, "notes_on_the_results": {"notes": ["By Löwdin's projections, N1's p orbital along the axis of Vzz holds 1.62 electrons, and the two across it 1.14 each on average; N2's p orbital along the axis of Vzz holds 1.56 electrons, and the two across it 1.17 each on average. These counts move charge from anions to cations, so they compare only between sites with like neighbours, and to about 0.03 electron. In our tests such counts followed large changes of a gradient, but not always those of about 10%.", "The remaining notes are on the crystal's structure and ground state.", "Its volume ends 6% smaller than in the measured structure from which it began. The calculation leaves out thermal and zero-point expansion."]}, "run_times": {"this_property": ["r²SCAN+rVV10 single point with electric field gradients (54 atoms, 96 k-points): 26 s on 16 vCPUs (AMD EPYC).", "r²SCAN+rVV10 single point (54 atoms, 96 k-points): 43 s on 16 vCPUs (AMD EPYC).", "Together these used 18 vCPU-minutes."]}}